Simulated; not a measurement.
{"film": "amorphous In–Ga–Zn oxide (In:Ga:Zn = 2:2:1)", "defect": "one added F", "series": "Added F atoms in amorphous In–Ga–Zn oxide (In:Ga:Zn = 2:2:1), from site to site", "method": "Plane-wave PAW DFT in our DFT code, at the one k-point (¼, ¼, ¼) and at the film's own fixed lattice. r²SCAN found the structures, with the middle of a smooth cutoff at 330 eV in the searches and then at 540 eV. HSE06, DD-PBE0 and HISS are single points at those structures, at 510 eV. DD-PBE0 has 1/ε∞ = 0.278 of exact exchange, by the film's calculated ε∞, and HISS is a double range-separated hybrid. An even number of electrons was relaxed without spin, and then tested for a lower magnetic state in r²SCAN, but not in the hybrids. \"HSE06, relaxed\" is no single point, but has each structure converged again in HSE06. At each charge DFT relaxed starting structures about the site. Where a first round of those gave a form of the wanted sort, with an even number of electrons, a learned potential proposed more. The lowest form of that sort was taken, which needn't be the lowest in the cell. Where hops were searched, it then settled, step by step, into any lower minimum that it reaches with its charge kept, either over less than 0.2 eV or, if that minimum is no hop away, by a way no higher than its lowest hop. The film wasn't annealed about it. Only the ion F⁻ was searched, between the film's atoms or in the place of an O that it pushes out. The first starts lay within about 3.5 Å of the chosen O, and were followed wherever they relaxed to. A formation energy has the Fermi level at the same method's conduction edge, counts F from ½F₂ at rest, and has Kumagai and Oba's correction for a charge's images. The edges are from a 2×2×2 mesh through Γ. Electrons that spread over more than a quarter of the atoms are the band's, and give no value. Atoms' charges and spins, lengths and harmonic wavenumbers are r²SCAN's, the last with all but the defect's own atoms held. A free energy adds the ideal gases, those atoms' modes and an O₂'s spin states, less the chosen O's three modes for each O of the film that those atoms include or replace, and no other change in the film's vibrations or edges. To see whether the glass itself had relaxed, each of r²SCAN's forms was undone and relaxed, which can miss a gain. A form one hop away wasn't, and may include one. It's the end of a hop that was recorded, and others may end lower. In, Ga and Zn count as bonded to O, F or N within 2.65, 2.35 and 2.5 Å, and to Cl within 0.35 more. Two anions are bonded within 2.1 Å, or 2.3 with Cl. A metal's count of O leaves out an added O₂. Its bond to O is broken or made if it passes that length by 0.15 Å on both sides. Coordinates are in Å from the middle of the defect's anions, or from the O that has most of a lone hole, as are a form's distances to the chosen site and to other forms. The film's change leaves out any atom that is added or taken out, with its bonds.", "film's_making": "The film is modelled by 8 cubic, periodic and stoichiometric cells of 168 atoms, with no surface and no hydrogen of their own. A learned potential cooled each from a melt, at 10 K/ps from 1,900 to 700 K, at no pressure. r²SCAN relaxed the cells to zero pressure, though a cube keeps a shear stress of about 1 GPa, and aged them: it put a vacancy (neutral, and +2) or a proton at each O, or a hydride beside each metal atom, relaxed, undid that and relaxed again, and kept any form that was over 0.04 eV lower with no O–O or metal–metal bond. A wider search can still find lower ones. A sputtered or ALD film isn't made so, and its structure may differ.", "known_errors": "At 30 sites of ten such defects in three compositions, r²SCAN's search was repeated with up to twice the starts and other random shakes. Of their 55 forms, 51 kept their energy within 0.05 eV. The other four differed by 0.3 to 0.5 eV (20 to 35% of r²SCAN's mean gap), two each way, so a search can miss a lower form. In cells four times as large, relaxed again in r²SCAN at the lower cutoff and with no new search, 55 formation energies moved by 0.13 eV, and 39 levels by 0.12 (root mean squares; both about 9% of that gap). Those of charged added O, of two holes and of two trapped electrons moved by up to 0.5. At the same structures, 16 r²SCAN levels differed in VASP by 0.04 eV, and 47 formation energies by 0.08 (root mean squares; 3 and 6% of that gap).", "lab_check": "No energy or level of this defect in an amorphous film was compared with a measurement, so those and their trends with composition are unchecked. In crystals, the enthalpies of making ZnF₂ and GaF₃ from their metals' oxides and F₂, with O₂ given off, were compared with measured ones, at 298 K and with r²SCAN's harmonic modes. HSE06's were 2.5% off (0.05 eV for each F; a root mean square), within our bar of 0.2 eV, r²SCAN's and DD-PBE0's 3%, and HISS's 6%. HSE06's gap of amorphous InGaZnO₄ is 21% under measured ones, and DD-PBE0's and HISS's are 8 to 9% over.", "cell": {"atoms": "In28 Ga28 Zn14 O98", "side_Å": 13.07, "film's_density_g/cm³": 5.88}, "site": "cell 4, site 126, an O that was chosen at random, apart from its cell's others", "cell's_gap_eV": {"r²SCAN": 1.61, "HSE06": 2.73, "DD-PBE0": 3.7, "HISS": 3.65, "HSE06, relaxed": 2.79}, "calculated_static_permittivity_in_the_correction": 12.5, "charges": [{"charge": "−1", "starting_structures": "45", "it_is": "a fluoride ion", "its_anions": [{"atom": "F", "its_metals_(and_how_many_O_each_has)": "In at 2.19 Å (4 O), In at 2.25 Å (4 O), In at 2.56 Å (4 O)", "Bader_charge_e": -0.8}], "from_the_chosen_site_Å": 2.54, "film's_change": {"furthest_move": "In by 1.36 Å", "move_over_0.5_Å": "2 In and 1 O", "bonds_broken": "3 In–O", "bonds_made": "1 In–O"}, "atoms_within_3.5_Å_xyz": "F 0.00 0.00 0.00; In -1.47 -1.22 -1.06; In -0.31 -0.94 2.02; In 0.18 2.51 -0.46; O -0.39 -2.55 0.68; O -1.10 0.97 2.44; O -1.56 0.36 -2.36; O -1.83 2.43 -0.06; O 1.24 2.56 1.29; O 1.48 -0.12 2.76; O -3.09 -1.25 0.19; O 1.66 2.28 -1.90", "its_own_atoms'_wavenumbers_cm⁻¹": [319, 284, 185], "formation_energy_eV": {"r²SCAN": -3.36, "HSE06": -3.39, "DD-PBE0": -3.84, "HISS": -4.04, "HSE06, relaxed": -3.44}, "of_which_the_images'_correction_in_r²SCAN_eV": 0.06, "to_add_for_a_free_energy_eV": {"against": "1 bar of F₂", "100 °C": 0.32}}], "notes": ["At charge −1, the film doesn't go back once the defect is undone, but in r²SCAN stays 0.27 eV over where it began."], "note_on_the_runs": "A run of rough relaxations has up to four, with the time of all and the steps of the longest.", "run_times": ["rough r²SCAN relaxations of a search, in our DFT code, 13 runs (168 to 169 atoms): 65 to 850 s each on 4 vCPUs (AMD EPYC).", "relaxations with a learned potential, and not DFT (169 atoms): 7 s on one shared H100.", "r²SCAN relaxation and single point, in our DFT code, 2 runs (168 to 169 atoms): 292 to 324 s each on 8 vCPUs (AMD EPYC, Intel Xeon).", "single points in HSE06, DD-PBE0, HISS, with the search for lower states, in our DFT code (169 atoms): 47 s on one H100.", "HSE06 relaxation and single point, in our DFT code (169 atoms): 32 s on one H100.", "r²SCAN force constants by finite differences, in our DFT code, 2 runs (168 to 169 atoms): 262 to 829 s each on 8 vCPUs (AMD EPYC, Intel Xeon).", "the molecule F₂ in each method, with its modes, in our DFT code (2 atoms): 147 s on 8 vCPUs (AMD EPYC).", "rough r²SCAN relaxations of a search, in our DFT code (168 atoms): 49 s on 8 vCPUs (AMD EPYC).", "r²SCAN relaxation and single point, in our DFT code (168 atoms): 19 s on one H200.", "single points in HSE06, DD-PBE0, HISS, with the search for lower states, in our DFT code (168 atoms): 63 s on one H200.", "HSE06 relaxation and single point, in our DFT code (168 atoms): 26 s on one H200.", "single points in r²SCAN, HSE06, DD-PBE0, HISS, with the search for lower states, in our DFT code (168 atoms): 133 s on one H200.", "single points in HSE06, with the search for lower states, in our DFT code (168 atoms): 43 s on one H200."]}